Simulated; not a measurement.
{"formula": "LiPb2OsO6", "space_group": "P2_1/c", "property": "relaxed structure and formation energy", "method": {"name": "r²SCAN", "program": "dft", "known_error": "On oxides and halides in our tests, it missed measured formation enthalpies by 0.07 eV per atom and volumes by 1% on average. Its competing phases and elements may have used any of our builds. Put on one zero, their energies agreed within 0.13 meV per atom in nine of ten, but about one magnetic run in fifty ended in another state."}, "notes": ["A learned potential took the relaxation's first steps, and DFT finished it. No distortion of lower symmetry was looked for, except any that an order of spins or orbitals brings, so the crystal may be unstable against one.", "The values with spin–orbit coupling rest on a further run, with no atom moved and the spins started along c. All the others leave it out. In our tests on four compounds of Pb, formation energies lay 0.12 eV per atom below measured enthalpies on average without the coupling, and 0.03 below with it.", "The hull is built from a list of measured and predicted phases of these elements, in the same method. Most of those were relaxed by a learned potential and then loosely by DFT, which in a few left the potential's cell as it was.", "In our tests the cohesive energies of 22 transition metals missed by 0.4 eV per atom on average, and a compound carries its elements' errors in proportion.", "Without spin–orbit coupling, which lowers free atoms of Tl, Pb, Bi and Po, the cohesive energy is too high.", "The states at the Fermi level are averaged over about 0.1 eV.", "A label such as O1 counts that element's sites, in the structure's order.", "The formation energy is relative to bcc Li, fcc Pb, hcp Os and O₂ molecules.", "Our list of phases has no other structure of this formula, so none was compared.", "Without a U, r²SCAN can turn an insulating oxide or halide with moments into a metal.", "The magnetic orders were compared without spin–orbit coupling, which is strong on Os, and can change which is lowest.", "r²SCAN can give a metal moments that are too large, or that the real one lacks, and can choose the wrong order."], "values": {"formation_energy_eV_per_atom": -1.366, "energy_above_hull_meV_per_atom": 0, "cohesive_energy_eV_per_atom": 4.6, "band_gap_eV": 0.0, "states_at_fermi_level_per_eV_per_atom": 0.27, "unenhanced_sommerfeld_coefficient_mJ_per_K2_per_mol_of_atoms": 0.64, "density_g_per_cm3": 9.36, "volume_Å3_per_atom": 12.56, "magnetic_order": "ferromagnetic", "kind_of_order_is_decided_in_this_method": true, "net_moment_μB_per_formula_unit": 0.98, "formation_energy_with_spin_orbit_eV_per_atom": -1.301, "band_gap_with_spin_orbit_eV": 0.0, "states_at_fermi_level_with_spin_orbit_per_eV_per_atom": 0.3, "dimensions_of_bonding": 3, "is_polar": false, "nearest_neighbours_Å": {"Os–O": 1.89, "Li–O": 2.15, "Pb–O": 2.46}, "neighbours": {"Li": "6 O (2 at 2.15, 2 at 2.17 and 2 at 2.19 Å) [LiO₆ octahedron]", "Pb": "8 O at 2.46 to 2.82 Å [2 more O at 3.17 to 3.22 Å]", "Os": "6 O (4 at 1.89 and 2 at 1.90 Å) [OsO₆ octahedron]", "O1": "1 Os at 1.90 Å, 1 Li at 2.17 Å and 3 Pb (1 at 2.49, 1 at 2.69 and 1 at 2.79 Å)", "O2": "1 Os at 1.89 Å, 1 Li at 2.19 Å and 3 Pb (1 at 2.48, 1 at 2.68 and 1 at 2.82 Å)", "O3": "1 Os at 1.89 Å, 1 Li at 2.15 Å and 2 Pb at 2.46 and 2.56 Å"}, "shortest_distances_of_other_pairs_Å": {"Li–Pb": 3.27, "Pb–Os": 3.3, "Pb–Pb": 3.93, "Li–Os": 3.95}, "lowest_mixture_of_other_formulas": [{"formula": "PbOsO4", "space_group": "P2_1/c", "share_of_atoms": 0.48, "formation_energy_eV_per_atom": -1.198, "structure_is_by_analogy": true}, {"formula": "Pb3O4", "space_group": "P4_2/mbc", "share_of_atoms": 0.28, "formation_energy_eV_per_atom": -1.166, "structure_is_from": "the Materials Project"}, {"formula": "Li5OsO6", "space_group": "C2/m", "share_of_atoms": 0.24, "formation_energy_eV_per_atom": -1.854, "structure_is_from": "the Materials Project"}], "energy_above_that_mixture_meV_per_atom": -19}, "structure": {"cell": {"a": 5.633, "b": 5.65, "c": 9.694, "beta": 125.5}, "sites": [["Li", "2a", 0, 0, 0], ["Pb", "4e", 0.2411, 0.0349, 0.7477], ["Os", "2d", 0.5, 0, 0.5], ["O", "4e", 0.1978, 0.2003, 0.4627], ["O", "4e", 0.2635, 0.7329, 0.4583], ["O", "4e", 0.3413, 0.0197, 0.2667]], "relaxed_in": "r²SCAN", "before_relaxation": {"source": "a guess, made by putting other elements into another crystal's structure, and relaxing or resizing it with learned potentials", "space_group": "P2_1/c", "cell": {"a": 5.574, "b": 5.658, "c": 9.641, "beta": 125.16}, "sites": [["Li", "2a", 0, 0, 0], ["Pb", "4e", 0.2386, 0.0392, 0.7458], ["Os", "2d", 0.5, 0, 0.5], ["O", "4e", 0.1941, 0.1982, 0.4638], ["O", "4e", 0.2588, 0.7343, 0.4534], ["O", "4e", 0.3455, 0.0282, 0.2667]]}}, "notes_on_the_results": {"notes": ["Through its 6 O, Li shares faces with 2 Pb, edges with 4 Pb, and corners with 2 Pb and 6 Os. Through its 8 O, Pb shares faces with 1 Li and 1 Os, edges with 2 Li, 4 Pb and 2 Os, and corners with 1 Li, 6 Pb and 1 Os. Through its 6 O, Os shares faces with 2 Pb, edges with 4 Pb, and corners with 6 Li and 2 Pb.", "The relaxed crystal is itself among the listed phases, one built by analogy with a form of LiCa₂OsO₆.", "Its electrons could fill whole bands, but these overlap the next by at least 0.96 eV."]}, "run_times": {"relaxation_and_ground_state": ["The learned potential PET-MAD, first guess at the structure, which DFT may not use (20 atoms): 9 s on 4 vCPUs (Intel Xeon).", "r²SCAN single point, 2 runs (20 atoms): 20 s (72 k-points, light settings) and 30 s (36 k-points, spin-polarised) on 4 vCPUs (Intel Xeon).", "r²SCAN single point, 17 runs (spin-polarised): from 5 s (20 atoms, 72 k-points, light settings) to 6.5 min (80 atoms, 144 k-points) on 16 vCPUs, summing to 12 min.", "r²SCAN relaxation, 10 runs (spin-polarised): from 38 s (20 atoms, 150 k-points, 7 steps) to 4.3 min (40 atoms, 180 k-points, 5 steps) on 16 vCPUs, summing to 27 min.", "r²SCAN single point with band energies, 2 runs (20 atoms, 576 k-points, spin-polarised): 61 s (bands at 25 k-points) and 84 s (bands at 266 k-points) on 16 vCPUs (Intel Xeon).", "r²SCAN single point with density of states (20 atoms, 80 k-points, 640-point k-mesh for the density of states, spin-polarised): 13 s on 16 vCPUs (AMD EPYC).", "r²SCAN+SOC single point with density of states (20 atoms, 80 k-points, 640-point k-mesh for the density of states): 48 s on 16 vCPUs (AMD EPYC).", "Together these used 11 vCPU-hours."]}}